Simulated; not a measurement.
{"formula": "LiSr3RuO6", "space_group": "R-3c", "property": "altermagnetism and spin splitting", "method": {"name": "r²SCAN", "program": "dft", "known_error": "Its classing of a given order agreed with a second analysis for all 137 antiferromagnets in our tests, and r²SCAN overstated the largest splitting by 40% in the one metal that we set against photoemission (Yang et al., arXiv:2405.12575)."}, "notes": ["A mean splitting is over a k-mesh with points where symmetry allows no splitting, which in our tests made it typically 5% too low, and can hide most of a small one.", "The remaining notes are on the crystal's structure and ground state.", "r²SCAN can choose the wrong magnetic order, or give one to a crystal that really has none."], "caution": "The crystal's structure or ground state is in some doubt; see the notes after the results.", "structure": {"cell": {"a": 9.643, "c": 11.088}, "sites": [["Li", "6a", 0, 0, 0.25], ["Sr", "18e", 0.3587, 0, 0.25], ["Ru", "6b", 0, 0, 0], ["O", "36f", 0.0216, 0.1739, 0.395]], "relaxed_in": "r²SCAN", "starting_structure": "a calculated one from the Materials Project"}, "values": {"is_altermagnet": true, "largest_spin_moment_within_a_sphere_μB": 1.57, "wave_type": "g", "mean_splitting_in_the_top_1_eV_of_filled_states_eV": 0.009, "mean_splitting_in_the_bottom_1_eV_of_empty_states_eV": 0.006, "largest_splitting_in_those_filled_states_eV": 0.093, "is_clearly_below_other_sorts_of_order": true, "best_other_order_less_best_altermagnet_meV_per_magnetic_atom": 8.1}, "ground_state": {"method": "r²SCAN", "program": "dft", "energy_above_hull_meV_per_atom": 0, "magnetic_order": "antiferromagnetic"}, "notes_on_the_results": {"notes": ["In the calculated order, spins are opposed in all of the Ru–Ru pairs at 5.54 Å and in all at 5.87 Å. The real crystal's pattern can be another.", "It is an altermagnet, of g-wave type. No translation or inversion takes one spin's atoms to the other's, but a twofold rotation does. So the two spins' bands are split, with a sign that changes across four surfaces through Γ. Of the orders that were searched, the best that isn't an altermagnet lies 8.1 meV per Ru higher. That compares the best order of each sort on the structure and k-points of the search's rougher runs, and so leaves out what each gains by relaxing. An order that alternates from cell to cell is no altermagnet. For each of the 3 distinct ways to double the cell, the one that is most like this order was also run, with no atom moved from this order's own relaxed structure. The lowest of those, which alternates across the (101) planes, lies 14 meV per Ru higher. The energy that is given for the best other order counts the lowest of the doubled cells too.", "The splittings leave out spin–orbit coupling, and are between each band and the same band of the other spin at its k-point. The largest splitting found in the top 1 eV of the filled states is 0.093 eV, between −1.00 and −0.90 eV from the valence top, at a point near k = (0.43, 0.29, 0.25). Bands are paired in order of energy, which understates a splitting where they cross. Here k is in the reciprocal axes of the conventional cell.", "The remaining notes are on the crystal's structure and ground state.", "Without a U, the gap in r²SCAN of a compound with moments on an open d shell can be several times too narrow.", "The ground state leaves out spin–orbit coupling, which is strong on Ru, and can change or remove the moments, and with them the order and any gap."]}, "run_times": {"this_property": ["r²SCAN single point, 4 runs (spin-polarised): from 12 s (22 atoms, 128 k-points) to 55 s (44 atoms, 64 k-points) on 16 vCPUs (AMD EPYC), summing to 2.2 min."]}}